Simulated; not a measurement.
{"formula": "CuAl3P2Se2", "space_group": "P-4m2", "property": "point defect", "of": {"defect": "P vacancy"}, "method": {"name": "r²SCAN supercell at one k-point, searched from several starting structures in PBEsol, corrected for its size, and set against HSE06's band edges", "program": "VASP 6.6.1, with our DFT code for the band edges and the permittivity, and pydefect 0.10.1 for the correction", "known_error": "Seven anion vacancies' levels were 0.6 eV from measured ones on average; formation energies were 0.5 eV off for Schottky and Frenkel pairs, nearly all in halides, and a like calculation of neutral oxygen vacancies was 0.8 eV off."}, "notes": ["Charges from +3 to −3 were calculated, in a supercell of 64 atoms whose images lie 11.0 Å apart. There, at one mean-value k-point, away from Γ, VASP relaxed 19 defect structures with PBEsol, and then, with r²SCAN, the best at each charge that the defect held. A relaxation stops, often at its first step in the second functional, once it is predicted to gain under 4 meV more in the first or 8 meV in the second, and that gain is counted. One that runs out of steps may have up to 50 meV left. The size correction (after Kumagai and Oba) uses a static permittivity of 9.1 to 9.2 by axis.", "The remaining notes are on the crystal's structure and ground state.", "r²SCAN puts Cu's and Ag's filled d levels too high, so such a compound's gap is typically 0.6 to 1.1 eV too narrow, and can close."], "caution": "Some of these results are doubtful; see the notes after them.", "values": {"host_band_gap_eV": 1.91, "stable_charges": [1, -1], "further_charges_may_be_stable": true, "transition_levels": [{"charges": "+1/-1", "above_valence_band_eV": 1.01, "below_conduction_band_eV": 0.9}], "formation_energy_with_fermi_level_at_valence_band_top_eV": {"+1": 3.19, "0": 4.25, "-1": 5.2, "-2": 7.23, "-3": 9.25}, "formation_energy_with_fermi_level_in_mid_gap_eV": 4.14, "growth_for_these_energies": {"favours_the_defect": "most", "chemical_potentials_from_elements_at_0_K_eV": {"P": -0.46}, "in_equilibrium_with": ["the phases into which the crystal would decompose, in its place", "elemental Cu", "solid AlP from the Materials Project", "solid CuAlSe₂ from the Materials Project", "solid CuAl₅Se₈ (structure by analogy)"]}, "opposite_growth": {"chemical_potentials_from_elements_at_0_K_eV": {"P": -0.21}, "in_equilibrium_with": ["the phases into which the crystal would decompose, in its place", "solid AlP from the Materials Project", "solid CuAlSe₂ from the Materials Project", "solid CuAl₅Se₈ (structure by analogy)", "solid CuP₂ from the Materials Project"], "adds_to_formation_energy_eV": 0.25}}, "structure": {"cell": {"a": 3.891, "c": 11.126}, "sites": [["Cu", "1a", 0, 0, 0], ["Al", "1d", 0, 0, 0.5], ["Al", "2f", 0.5, 0.5, 0.2558], ["P", "2g", 0, 0.5, 0.3773], ["Se", "2g", 0, 0.5, 0.8731]], "relaxed_in": "r²SCAN", "starting_structure": "a calculated one, made by putting other elements into a structure from the Materials Project or the Crystallography Open Database and relaxing it with the learned potential PET-OMat"}, "ground_state": {"method": "r²SCAN", "program": "our DFT code", "energy_above_hull_meV_per_atom": 6, "magnetic_order": "none"}, "notes_on_the_results": {"notes": ["Aligned by the mean electrostatic potential, HSE06's valence-band top lies 0.67 eV below r²SCAN's, and its conduction-band bottom 0.03 eV above r²SCAN's, whose gap is 1.20 eV with the supercell's settings. Unless it is said below, a deep level stays put while those edges move, so its depth changes by that edge's shift.", "The level (+1/−1) takes more than one electron at once, but there the charge 0 lies 0.05 eV higher, so near that a negative U isn't shown.", "At a charge of +1, its 4 nearest Al (at first 2.37 Å away) move about 0.05 Å inwards. At a charge of −1, its 4 nearest Al (at first 2.37 Å away) move about 0.3 Å inwards.", "At a charge of −3 it or the atoms near it can rearrange, but the best such structure that was found misses being stable by 0.24 eV where it comes nearest: one Al atom nearby moves 1.3 Å towards the site, and then has 3 Al at 2.59 to 2.67 Å, 1 P at 2.72 Å and 2 Se at 2.96 Å.", "These energies put the crystal 6 meV per atom above its competing phases of other formulas, which is within the functional's error, so it is taken as level with them, which narrows the chemical potentials' range or fixes them.", "The following capture's numbers are only for information, and aren't settled, since its level may in truth be shallow. At a charge of −1 the defect can capture a hole from the valence-band top, which frees 0.96 eV. Its luminescence isn't settled, since with the atoms held the charge of 0 didn't stay on the defect, so these numbers are only for information. The atoms then move, by 7.3 amu^½ Å in mass-weighted distance, and give 0.21 eV to phonons, so the emission peaks at 0.74 eV. Of that relaxation, 0.03 eV is the correction for the cell's size, mostly for the ions' polarisation beyond it. The motion and its forces are only those within the cell. By the forces that set off that motion, the phonons' mean energy is 18 meV, and so the Huang–Rhys factor is 12. That makes the band 0.15 eV wide at half its height in the cold, and 0.25 eV at 300 K. The two states' parabolas cross 0.64 eV up, which is the classical barrier to capture without light. Any error in HSE06's gap passes into these energies. This capture is at the level (0/−1), 0.96 eV above the valence-band top and 0.95 eV below the conduction-band bottom. That isn't among the levels above, since the state at a charge of 0 misses being stable by 0.05 eV where it comes nearest. In that state, with one unpaired electron and 40% of the atoms' spin on one Al, its 4 nearest Al (at first 2.37 Å away) move by 0.1 to 0.3 Å inwards.", "With the Fermi level at the valence-band top, Se on P's site and a distant vacancy of Se together cost 1.4 eV less, so there this vacancy may turn into such a pair.", "The size correction reaches 2.0 eV, so the energy at a charge of −3 is less sure. Only the nearest neighbours are listed, so longer bonds may be left out."]}, "run_times": {"this_property": ["Our DFT code, r²SCAN single point (8 atoms, 50 k-points): 7 s on 4 vCPUs (AMD EPYC).", "Our DFT code, HSE06 single point with band energies (8 atoms, 147 k-points, bands at 3 k-points): 71 s on 16 vCPUs (AMD EPYC).", "Our DFT code, r²SCAN single point with band energies (8 atoms, 128 k-points, bands at 4 k-points): 8 s on 4 vCPUs (AMD EPYC).", "Our DFT code, r²SCAN DFPT Γ-point phonons, permittivity and Born charges with their ground state (8 atoms, 128 k-points, further k-points of its own for the field's response): 35 s on 16 vCPUs (AMD EPYC).", "pydefect, finite-size charge corrections, 21 runs: 2 to 3 s each on 4 vCPUs (AMD EPYC), summing to 54 s.", "Its runs, timed or not, include those on the perfect crystal, and any on an element, but not those behind its hull of competing phases."]}}